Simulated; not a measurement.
{"defect": "a vacancy of N", "place": "2.2 Å into the amorphous Si₃N₄ from interface 2, Si₃N₄ under SiO₂", "stack": "SiO₂ on Si₃N₄ (model 2)", "series": ["the N vacancy in a stack of SiO₂ on Si₃N₄ (model 2), by its depth at interface 2, Si₃N₄ under SiO₂"], "model": "The clean cell has 264 atoms and is 11.3 × 11.3 Å in the plane. It repeats 14 Å of amorphous Si₃N₄ and 12 Å of amorphous SiO₂, with no vacuum. The two glasses are one small, fully bonded network, of about 2.8 g/cm³ in the nitride and 2.3 in the oxide. 11% of the nitride's atoms are H, which its band edges and permittivity leave out. The cell is one of 48 networks that were annealed by switching bonds under a model of springs, with 17 H atoms on chosen sorts of site. The learned potential PET-MAD relaxed the lowest, and r²SCAN chose among eight for a low energy, a clean gap and a usual density. The cell was aged until 47 anneals and pushes with PET-MAD proposed nothing that r²SCAN put 0.01 eV lower. r²SCAN then relaxed its atoms and its period. A real interface has many local structures, and this is only one.", "method": "Plane-wave PAW DFT in our DFT code, with waves that fade out about a cutoff of 510 eV and end at 561, the one k-point (¼, ¼, ¼) and 0.01 eV of Gaussian smearing. The meta-GGA r²SCAN and the screened hybrid HSE06 each relaxed all the atoms, at a fixed lattice. The learned potential PET-MAD, which knows no charge, relaxed 72 starts near this site and proposed 21 forms. Rough neutral single points, and then the relaxed states' orbitals, suggested which charges could be stable with the Fermi level between about -0.2 and 4.7 eV on HSE06's scale below. No charge past ±4 was tried, nor past ±2 in a cell that differs from the clean one only by an O atom or an added H. r²SCAN relaxed the likeliest forms, and some that were built by rule, with the charge +4, +3, +2, +1, 0, −1, −2 or −3. In each charge that it held, it also relaxed any new form among the lowest two that another learned potential found from those forms and 32 or more distortions. That search had two rounds, whose starts and forms are counted together, repeats included. The second had more and other distortions, and handed up to twice as many forms to r²SCAN. In the end each charge's Gaussian was moved across the layers from the defect's centre, by its fitted dipole over that charge and by 4 Å at most. The dipole was fitted again there, and that correction is the one used unless it gave a lower energy. The forms were then ranked again. HSE06 relaxed the lowest of them and further starts, with the charge +3, +2, +1, 0, −1, −2 or −3. Each charge's lowest state was then solved again, in every functional, with a free spin and a search for lower electronic states. A charge counts only if it stays at the defect. Its periodic images are removed by this study's own solution of Komsa and Pasquarello's model, with a Gaussian charge and a fitted dipole between layers of calculated permittivity, lined up at the far atoms. As a check, HSE06 relaxed each state again in a cell of twice the area, without that search. A layer's band edges are calculated apart, in the same functional on a k-mesh, and lined up by the potential at its inner atoms. They are the bulk material's, and lack a thin layer's confinement, though a monolayer's are those of the lone sheet. A crystal's have r²SCAN's shift from spin–orbit coupling, which nothing else has, and a glass's lie in the tails of its bands. No energy has vibrations or temperature.", "known_errors": "Against 10 measured levels of dangling bonds at Si and SiC under SiO₂, HSE06 was 0.58 eV off on average (28% of the gap). That failed our check, as it did no better between like cases than predicting no change. On Si its +1/0 levels were on average 0.31 eV too low (28%), and its 0/−1 levels 0.13 eV too high (12%). On SiC those of a C adatom over a second-layer C, which may not be the measured centre, were 2.01 eV too high (62%). Against 46 measured levels of main-group defects in bulk crystals, placed in the middle of such stacks' channels, HSE06 gave a value for 43, and was 0.13 eV off on average (7% of the gap). That missed our marks, but beat predicting no change between like cases. Against 24 measured levels of transition metals placed likewise, HSE06 was 0.18 eV off on average (13% of the gap). That passed our check. Against 9 measured levels in insulators, which are less surely assigned, HSE06 gave a value for 7, and was 0.54 eV off on average (8% of the insulator's calculated gap), mostly too low. That missed our marks, but beat predicting no change between like cases. Against 36 measured valence offsets at insulators, HSE06 was 0.73 eV off on average (36% of their size), mostly too low. That missed our marks, but beat predicting no change between like cases. HSE06's isotropic hyperfine couplings were a median of 22% from 9 measured ones. That missed our marks, but beat predicting no change between like cases. This stack's HSE06 barrier for holes from amorphous Si₃N₄ into amorphous SiO₂, as a mean over its interfaces, is 0.03 eV (1%) over one laboratory's measurement. At the nitride's K centre (a dangling bond on Si with three N behind it), HSE06 had the neutral's spin on that Si, as measured, at 6 of 6 sites, and the measured negative U at 2 of 6 sites (with no value at 1). The mean of its two levels was 1.22 eV too low (27% of the gap). This is no independent check. A 4×4 k-mesh moved r²SCAN's formation energies of seven defects by up to 0.03 eV (about 1%) in a stack on Si that is 12 Å wide, and a Si vacancy's by 0.18 eV (about 5%) in one of 11 Å. The search for forms had one round unless the method says two, and it can miss a lower one, above all in a glass. After one round, a harder search put some charge over 0.1 eV lower in r²SCAN in 18 of 70 random defects, by 0.55 eV on average (19% of those formation energies) and up to 1.3. After two, a third round did so in 8 of 50 others, by 0.47 eV on average (23% of those formation energies) and up to 1.0. A state with fewer than two unpaired electrons had our DFT code's light search for lower electronic states, and its standard one lowered none of 180 such states. In 139 defects, VASP's r²SCAN levels on the same structures differed by 0.02 eV on average (0.8% of the first layer's HSE06 gap).", "notes": ["In HSE06's charge −3 a neighbouring Si has moved into the vacant site and left its own, which makes another defect. So a level between such a charge and another joins two different defects.", "In charge 0 the atoms ended in different forms in HSE06 and r²SCAN, so part of their difference is one of structure.", "A level within about 1 eV of an edge of amorphous Si₃N₄ may be that of a carrier which the glass traps by itself, beside the defect.", "At a level outside the gap of amorphous Si₃N₄, one of the two charges would in time give its carrier to those bands. It stays at the defect here, since this thin cell's gap is wider or its own atoms hold it."], "conventions": "Edges, levels and orbitals count from each functional's own valence edge of amorphous Si₃N₄, where that layer comes nearest to the defect. A formation energy has the Fermi level there, and exchanges atoms with N₂ molecules. Atoms keep their numbers in the clean stack. The near atoms' places count from the defect's centre, with z across the layers. Each is at its periodic image nearest that, so a bond may cross the cell's edge. An IAO charge is an atom's charge in our DFT code's intrinsic atomic orbitals. A distortion includes any shift of whole layers against each other, which so small a cell can exaggerate.", "the_site_in_the_clean_stack_in_HSE06": {"atoms": [{"atom": "N11", "bonds_angstrom": ["Si 1.772", "Si 1.818", "Si 1.820"], "bond_angles_degrees": [102.8, 109.0, 121.2], "iao_charge": -1.1}], "distances_between_its_neighbours_angstrom": [2.81, 2.96, 3.13]}, "band_edges_eV": {"HSE06": {"amorphous Si₃N₄": {"valence": 0.0, "conduction": 4.44}, "amorphous SiO₂": {"valence": -2.62, "conduction": 4.85}}, "HISS": {"amorphous Si₃N₄": {"valence": 0.0, "conduction": 5.27}, "amorphous SiO₂": {"valence": -2.85, "conduction": 5.69}}, "TASK": {"amorphous Si₃N₄": {"valence": 0.0, "conduction": 4.51}, "amorphous SiO₂": {"valence": -2.59, "conduction": 5.91}}, "r²SCAN": {"amorphous Si₃N₄": {"valence": 0.0, "conduction": 3.55}, "amorphous SiO₂": {"valence": -2.37, "conduction": 3.99}}}, "lowest held charges as the Fermi level rises through the gap of amorphous Si₃N₄": {"HSE06": ["+3", "+1", "−1", "−3"], "HISS": ["+3", "+1", "−1", "−3"], "TASK": ["+3", "+1", "−1", "−3"], "r²SCAN": ["+3", "+1", "−1"]}, "charge_transition_levels": [{"charges": "+3/+2", "eV": {"HSE06": 2.0, "HISS": 2.46, "TASK": 1.51, "r²SCAN": 1.32}, "against amorphous Si₃N₄": {"in the gap": ["HSE06", "HISS", "TASK", "r²SCAN"]}, "in_HSE06": {"both_charges_can_be_the_lowest": false, "mass_weighted_distortion_angstrom_root_u": 7.7, "note": "The two charges differ in their bonds, so the distortion and any relaxation energy include that rebonding, which may have a barrier.", "from the edges of amorphous Si₃N₄, eV": {"over_valence": 2.0, "under_conduction": 2.44}, "from the edges of amorphous SiO₂, eV": {"over_valence": 4.62, "under_conduction": 2.85}, "at the fixed atoms of charge +2": {"vertical_level_eV": -0.93}, "eV in a cell of twice the area": 2.09}}, {"charges": "+3/+1", "eV": {"HSE06": 1.09, "HISS": 1.51, "TASK": 0.57, "r²SCAN": 0.49}, "against amorphous Si₃N₄": {"in the gap": ["HSE06", "HISS", "TASK", "r²SCAN"]}, "in_HSE06": {"both_charges_can_be_the_lowest": true, "mass_weighted_distortion_angstrom_root_u": 9.6, "note": "The two charges differ in their bonds, so the distortion and any relaxation energy include that rebonding, which may have a barrier.", "from the edges of amorphous Si₃N₄, eV": {"over_valence": 1.09, "under_conduction": 3.35}, "from the edges of amorphous SiO₂, eV": {"over_valence": 3.71, "under_conduction": 3.77}, "eV in a cell of twice the area": 1.13}}, {"charges": "+2/+1", "eV": {"HSE06": 0.18, "HISS": 0.56, "TASK": -0.38, "r²SCAN": -0.35}, "against amorphous Si₃N₄": {"in the gap": ["HSE06", "HISS"], "under the valence edge": ["TASK", "r²SCAN"]}, "in_HSE06": {"both_charges_can_be_the_lowest": false, "mass_weighted_distortion_angstrom_root_u": 3.3, "note": "The two charges differ in their bonds, so the distortion and any relaxation energy include that rebonding, which may have a barrier.", "from the edges of amorphous Si₃N₄, eV": {"over_valence": 0.18, "under_conduction": 4.27}, "from the edges of amorphous SiO₂, eV": {"over_valence": 2.79, "under_conduction": 4.68}, "at the fixed atoms of charge +2": {"vertical_level_eV": 1.62, "relaxation_energy_eV": 1.44}, "eV in a cell of twice the area": 0.18}}, {"charges": "+1/0", "eV": {"HSE06": 3.06, "HISS": 3.64, "TASK": 2.64, "r²SCAN": 2.32}, "against amorphous Si₃N₄": {"in the gap": ["HSE06", "HISS", "TASK", "r²SCAN"]}, "in_HSE06": {"both_charges_can_be_the_lowest": false, "mass_weighted_distortion_angstrom_root_u": 14.3, "note": "The two charges differ in their bonds, so the distortion and any relaxation energy include that rebonding, which may have a barrier.", "from the edges of amorphous Si₃N₄, eV": {"over_valence": 3.06, "under_conduction": 1.38}, "from the edges of amorphous SiO₂, eV": {"over_valence": 5.68, "under_conduction": 1.79}, "at the fixed atoms of charge 0": {"vertical_level_eV": 0.2, "relaxation_energy_eV": 2.87}, "eV in a cell of twice the area": 3.06}}, {"charges": "+1/−1", "eV": {"HSE06": 2.84, "HISS": 3.45, "TASK": 2.47, "r²SCAN": 2.19}, "against amorphous Si₃N₄": {"in the gap": ["HSE06", "HISS", "TASK", "r²SCAN"]}, "in_HSE06": {"both_charges_can_be_the_lowest": true, "mass_weighted_distortion_angstrom_root_u": 14.9, "note": "The two charges differ in their bonds, so the distortion and any relaxation energy include that rebonding, which may have a barrier.", "from the edges of amorphous Si₃N₄, eV": {"over_valence": 2.84, "under_conduction": 1.6}, "from the edges of amorphous SiO₂, eV": {"over_valence": 5.46, "under_conduction": 2.01}, "eV in a cell of twice the area": 2.84}}, {"charges": "0/−1", "eV": {"HSE06": 2.62, "HISS": 3.27, "TASK": 2.3, "r²SCAN": 2.06}, "against amorphous Si₃N₄": {"in the gap": ["HSE06", "HISS", "TASK", "r²SCAN"]}, "in_HSE06": {"both_charges_can_be_the_lowest": false, "mass_weighted_distortion_angstrom_root_u": 1.7, "from the edges of amorphous Si₃N₄, eV": {"over_valence": 2.62, "under_conduction": 1.83}, "from the edges of amorphous SiO₂, eV": {"over_valence": 5.23, "under_conduction": 2.24}, "at the fixed atoms of charge 0": {"vertical_level_eV": 3.64, "relaxation_energy_eV": 1.02}, "at the fixed atoms of charge −1": {"vertical_level_eV": 1.63, "relaxation_energy_eV": 0.99}, "eV in a cell of twice the area": 2.62}}, {"charges": "−1/−2", "eV": {"HSE06": 4.53, "HISS": 5.1, "TASK": 4.37, "r²SCAN": 3.76}, "against amorphous Si₃N₄": {"over the conduction edge": ["HSE06", "r²SCAN"], "in the gap": ["HISS", "TASK"]}, "in_HSE06": {"both_charges_can_be_the_lowest": false, "mass_weighted_distortion_angstrom_root_u": 13.1, "note": "The two charges differ in their bonds, so the distortion and any relaxation energy include that rebonding, which may have a barrier.", "from the edges of amorphous Si₃N₄, eV": {"over_valence": 4.53, "under_conduction": -0.08}, "from the edges of amorphous SiO₂, eV": {"over_valence": 7.14, "under_conduction": 0.33}, "at the fixed atoms of charge −2": {"vertical_level_eV": 3.1, "relaxation_energy_eV": 1.43}, "eV in a cell of twice the area": 4.46}}, {"charges": "−1/−3", "eV": {"HSE06": 4.28, "HISS": 4.94, "TASK": 3.82, "r²SCAN": 3.63}, "against amorphous Si₃N₄": {"in the gap": ["HSE06", "HISS", "TASK"], "over the conduction edge": ["r²SCAN"]}, "in_HSE06": {"both_charges_can_be_the_lowest": true, "mass_weighted_distortion_angstrom_root_u": 11.6, "note": "The two charges differ in their bonds, so the distortion and any relaxation energy include that rebonding, which may have a barrier.", "from the edges of amorphous Si₃N₄, eV": {"over_valence": 4.28, "under_conduction": 0.16}, "from the edges of amorphous SiO₂, eV": {"over_valence": 6.9, "under_conduction": 0.57}, "eV in a cell of twice the area": 4.31}}, {"charges": "−2/−3", "eV": {"HSE06": 4.04, "HISS": 4.77, "TASK": 3.26, "r²SCAN": 3.51}, "against amorphous Si₃N₄": {"in the gap": ["HSE06", "HISS", "TASK", "r²SCAN"]}, "in_HSE06": {"both_charges_can_be_the_lowest": false, "mass_weighted_distortion_angstrom_root_u": 14.6, "note": "The two charges differ in their bonds, so the distortion and any relaxation energy include that rebonding, which may have a barrier.", "from the edges of amorphous Si₃N₄, eV": {"over_valence": 4.04, "under_conduction": 0.4}, "from the edges of amorphous SiO₂, eV": {"over_valence": 6.66, "under_conduction": 0.82}, "at the fixed atoms of charge −3": {"vertical_level_eV": 2.93, "relaxation_energy_eV": 1.11}, "eV in a cell of twice the area": 4.17}}], "U = E(q+1) + E(q−1) − 2E(q), in eV, by q": {"+2": {"HSE06": -1.83, "HISS": -1.9, "TASK": -1.89, "r²SCAN": -1.67}, "+1": {"HSE06": 2.89, "HISS": 3.07, "TASK": 3.02, "r²SCAN": 2.67}, "0": {"HSE06": -0.45, "HISS": -0.37, "TASK": -0.34, "r²SCAN": -0.26}, "−1": {"HSE06": 1.91, "HISS": 1.83, "TASK": 2.08, "r²SCAN": 1.7}, "−2": {"HSE06": -0.49, "HISS": -0.32, "TASK": -1.11, "r²SCAN": -0.25}}, "charge_states": [{"charge": "+3", "formation_energy_eV": {"HSE06": -1.54, "HISS": -2.64, "r²SCAN": 0.51}, "in_HSE06": {"net_spin_moment_mu_B": 0, "atoms": [{"atom": "Si159", "bonds_angstrom": {"O254": 1.607, "O217": 1.615, "N34": 1.729, "N55": 1.773}, "bond_angles_degrees": [89.6, 106.1, 107.1, 113.5, 115.3, 124.9], "iao_charge": 1.67, "iao_charge_in_the_clean_stack": 1.6}, {"atom": "Si119", "bonds_angstrom": {"N55": 1.682, "N46": 1.703, "N57": 1.714, "N63": 1.814}, "bond_angles_degrees": [85.1, 106.2, 108.0, 113.7, 114.2, 123.5], "iao_charge": 1.49, "iao_charge_in_the_clean_stack": 1.46}, {"atom": "Si123", "bonds_angstrom": {"N92": 1.659, "N8": 1.718, "N44": 1.738, "N72": 1.939}, "bond_angles_degrees": [93.9, 94.3, 104.5, 114.5, 118.7, 124.4], "iao_charge": 1.51, "iao_charge_in_the_clean_stack": 1.46}, {"atom": "N55", "bonds_angstrom": {"Si119": 1.682, "Si159": 1.773, "Si118": 1.798}, "bond_angles_degrees": [85.1, 126.5, 146.6], "iao_charge": -1.13, "iao_charge_in_the_clean_stack": -1.17}, {"atom": "Si126", "bonds_angstrom": {"N2": 1.693, "N33": 1.716, "N63": 1.745, "N49": 1.812}, "bond_angles_degrees": [83.9, 89.1, 111.0, 118.4, 126.5, 133.0], "iao_charge": 1.5, "iao_charge_in_the_clean_stack": 1.48}], "distances_across_the_defect_angstrom": {"Si159–Si119": 3.31, "Si159–Si123": 4.17, "Si119–Si123": 4.52}, "new_bonds_angstrom": {"N49–Si126": 1.81, "N55–Si159": 1.77, "N63–Si119": 1.81, "N72–Si123": 1.94}, "broken_bonds_angstrom": {"N55–Si126": 3.84}, "largest_move_of_a_host_atom_angstrom": {"within 5 Å": 1.45, "beyond": 1.16}, "included_correction_for_periodic_images_eV": 1.04, "near_atoms_angstrom": {"N55": [0.9, -0.58, 1.11], "Si159": [1.6, -0.67, -0.52], "O217": [1.12, 0.5, -1.54], "Si119": [-0.44, -0.9, 2.08], "N8": [1.17, 2.0, 1.3], "Si118": [2.21, 0.6, 1.44], "O254": [1.33, -2.07, -1.26], "Si165": [0.17, 0.57, -2.87], "Si191": [-0.39, 1.91, 2.21], "N57": [-1.2, 0.5, 2.7], "Si179": [-0.06, -2.28, -2.13], "N34": [3.12, -0.16, 0.12], "N35": [-1.22, 1.49, -2.49], "N44": [-1.22, 2.76, 0.94], "N52": [-1.26, -2.78, -1.01], "N46": [-1.5, -2.2, 1.82], "Si123": [0.36, 3.21, 0.38], "H75": [0.11, -3.16, 1.56], "N92": [0.49, 3.38, -1.26], "N63": [0.13, -1.85, 3.52], "N72": [0.45, 4.79, 1.5], "Si126": [0.8, -1.06, 4.92], "N33": [1.52, 0.5, 4.96], "N2": [1.98, -2.27, 4.8], "N49": [-0.32, -0.55, 6.24]}}, "change of HSE06's formation energy in a cell of twice the area, eV": -0.06, "higher_forms_without_the_electronic_search": {"r²SCAN": [{"eV_higher": 2.23, "net_spin_moment_mu_B": 0, "new_bonds_angstrom": {"N72–Si123": 1.93}}]}}, {"charge": "+2", "formation_energy_eV": {"HSE06": 0.46, "HISS": -0.18, "r²SCAN": 1.84}, "in_HSE06": {"net_spin_moment_mu_B": 1, "atoms": [{"atom": "Si159", "bonds_angstrom": {"O254": 1.609, "O217": 1.623, "N34": 1.721, "N55": 1.782}, "bond_angles_degrees": [90.1, 105.9, 106.0, 115.2, 115.5, 123.8], "iao_charge": 1.67, "iao_charge_in_the_clean_stack": 1.6}, {"atom": "Si119", "bonds_angstrom": {"N55": 1.689, "N57": 1.693, "N46": 1.706}, "bond_angles_degrees": [113.2, 116.7, 118.9], "iao_charge": 1.25, "iao_charge_in_the_clean_stack": 1.46}, {"atom": "Si123", "bonds_angstrom": {"N92": 1.664, "N8": 1.716, "N44": 1.741, "N72": 1.926}, "bond_angles_degrees": [93.9, 94.3, 105.5, 113.2, 119.9, 123.3], "iao_charge": 1.51, "iao_charge_in_the_clean_stack": 1.46}, {"atom": "N55", "bonds_angstrom": {"Si119": 1.689, "Si159": 1.782, "Si118": 1.8}, "bond_angles_degrees": [84.7, 123.8, 149.3], "iao_charge": -1.11, "iao_charge_in_the_clean_stack": -1.17}, {"atom": "Si126", "bonds_angstrom": {"N2": 1.754, "N33": 1.788, "N63": 1.807, "N49": 2.033}, "bond_angles_degrees": [80.3, 81.9, 95.4, 101.9, 146.5, 177.2], "iao_charge": 1.23, "iao_charge_in_the_clean_stack": 1.48}], "distances_across_the_defect_angstrom": {"Si159–Si119": 3.35, "Si159–Si123": 4.18, "Si119–Si123": 4.51}, "new_bonds_angstrom": {"N49–Si126": 2.03, "N55–Si159": 1.78, "N72–Si123": 1.93}, "broken_bonds_angstrom": {"N55–Si126": 3.5}, "largest_move_of_a_host_atom_angstrom": {"within 5 Å": 1.52, "beyond": 0.76}, "hirshfeld_spins": {"Si119": 0.24, "Si126": 0.21, "N63": 0.17, "N57": 0.1}, "hyperfine_couplings_MHz": [{"atom": "Si119", "isotope": "Si-29", "isotropic": -209.0, "principal_values": [-265.8, -181.2, -180.0]}, {"atom": "Si126", "isotope": "Si-29", "isotropic": -125.6, "principal_values": [-165.0, -107.5, -104.3]}, {"atom": "N57", "isotope": "N-14", "isotropic": 20.8, "principal_values": [14.7, 15.0, 32.6]}, {"atom": "N63", "isotope": "N-14", "isotropic": 12.1, "principal_values": [1.8, 2.0, 32.4]}], "localised_orbitals": [{"eV": -0.8, "spin": "up", "filling": 1.0, "share_on_the_near_atoms": 0.4, "largest_shares": {"Si119": 0.18, "N63": 0.15, "Si126": 0.15, "N57": 0.11}}, {"eV": 1.23, "spin": "down", "filling": 0.0, "share_on_the_near_atoms": 0.42, "largest_shares": {"Si119": 0.23, "Si126": 0.21, "N63": 0.16, "N57": 0.09}}], "included_correction_for_periodic_images_eV": 0.44, "near_atoms_angstrom": {"N55": [0.93, -0.54, 1.19], "Si159": [1.61, -0.63, -0.45], "O217": [1.12, 0.53, -1.47], "Si119": [-0.38, -0.79, 2.23], "N8": [1.15, 2.03, 1.29], "O254": [1.38, -2.03, -1.22], "Si118": [2.23, 0.66, 1.49], "Si165": [0.2, 0.59, -2.82], "Si191": [-0.42, 1.96, 2.19], "N57": [-1.28, 0.58, 2.66], "Si179": [-0.02, -2.25, -2.06], "N52": [-1.19, -2.71, -0.91], "N34": [3.14, -0.11, 0.15], "N35": [-1.2, 1.52, -2.48], "N44": [-1.23, 2.82, 0.93], "N46": [-1.33, -2.19, 2.05], "Si123": [0.37, 3.27, 0.4], "H75": [0.16, -3.12, 1.63], "N92": [0.49, 3.43, -1.25], "Si126": [0.82, -1.13, 4.64], "N72": [0.45, 4.83, 1.52], "N2": [2.33, -1.87, 4.14], "N63": [0.2, -2.8, 4.32], "N33": [1.52, 0.49, 4.93], "N49": [-0.34, -0.54, 6.19]}}, "change of HSE06's formation energy in a cell of twice the area, eV": 0.02, "higher_forms_without_the_electronic_search": {"r²SCAN": [{"eV_higher": 0.44, "net_spin_moment_mu_B": 1, "new_bonds_angstrom": {"N72–Si123": 1.94}}, {"eV_higher": 0.66, "net_spin_moment_mu_B": 1, "new_bonds_angstrom": {"N72–Si123": 1.95}}]}}, {"charge": "+1", "formation_energy_eV": {"HSE06": 0.64, "HISS": 0.38, "r²SCAN": 1.49}, "in_HSE06": {"net_spin_moment_mu_B": 0, "atoms": [{"atom": "Si159", "bonds_angstrom": {"O254": 1.615, "O217": 1.63, "N34": 1.728, "N55": 1.749}, "bond_angles_degrees": [91.1, 105.3, 105.3, 115.7, 116.1, 123.2], "iao_charge": 1.65, "iao_charge_in_the_clean_stack": 1.6}, {"atom": "Si119", "bonds_angstrom": {"N57": 1.721, "N55": 1.721, "N46": 1.737, "Si126": 2.339}, "bond_angles_degrees": [103.6, 105.9, 106.8, 109.3, 114.6, 115.7], "iao_charge": 1.11, "iao_charge_in_the_clean_stack": 1.46}, {"atom": "Si123", "bonds_angstrom": {"N92": 1.668, "N8": 1.708, "N44": 1.737, "N72": 1.915}, "bond_angles_degrees": [93.8, 95.2, 105.3, 112.5, 120.4, 123.0], "iao_charge": 1.51, "iao_charge_in_the_clean_stack": 1.46}, {"atom": "N55", "bonds_angstrom": {"Si119": 1.721, "Si159": 1.749, "Si118": 1.788}, "bond_angles_degrees": [85.4, 118.8, 155.1], "iao_charge": -1.12, "iao_charge_in_the_clean_stack": -1.17}, {"atom": "Si126", "bonds_angstrom": {"N2": 1.743, "N33": 1.792, "N63": 1.839, "Si119": 2.339}, "bond_angles_degrees": [83.4, 91.3, 98.7, 111.0, 112.1, 154.5], "iao_charge": 1.07, "iao_charge_in_the_clean_stack": 1.48}], "distances_across_the_defect_angstrom": {"Si159–Si119": 3.39, "Si159–Si123": 4.18, "Si119–Si123": 4.53}, "new_bonds_angstrom": {"N55–Si159": 1.75, "N72–Si123": 1.91, "Si119–Si126": 2.34}, "broken_bonds_angstrom": {"N55–Si126": 3.21}, "largest_move_of_a_host_atom_angstrom": {"within 5 Å": 1.55, "beyond": 0.74}, "included_correction_for_periodic_images_eV": 0.12, "near_atoms_angstrom": {"N55": [0.93, -0.5, 1.12], "Si159": [1.64, -0.6, -0.48], "O217": [1.18, 0.55, -1.54], "Si119": [-0.29, -0.76, 2.3], "N8": [1.16, 2.05, 1.27], "O254": [1.42, -2.0, -1.26], "Si118": [2.24, 0.67, 1.46], "Si165": [0.21, 0.6, -2.84], "Si191": [-0.43, 1.96, 2.17], "N57": [-1.31, 0.6, 2.58], "Si179": [0.0, -2.23, -2.05], "N52": [-1.16, -2.69, -0.89], "N35": [-1.18, 1.53, -2.49], "N34": [3.17, -0.08, 0.13], "N44": [-1.22, 2.87, 0.91], "N46": [-1.27, -2.18, 2.08], "Si123": [0.38, 3.29, 0.4], "H75": [0.19, -3.11, 1.66], "N92": [0.5, 3.45, -1.26], "Si126": [0.92, -1.11, 4.27], "N2": [2.45, -1.89, 3.97], "N72": [0.47, 4.84, 1.52], "N33": [1.54, 0.44, 4.94], "N63": [0.3, -2.84, 4.39]}}, "change of HSE06's formation energy in a cell of twice the area, eV": 0.02, "higher_forms_without_the_electronic_search": {"r²SCAN": [{"eV_higher": 0.21, "net_spin_moment_mu_B": 0, "new_bonds_angstrom": {"N72–Si123": 1.96}}, {"eV_higher": 0.51, "net_spin_moment_mu_B": 0, "new_bonds_angstrom": {"Si119–Si159": 2.55, "Si123–O217": 1.82}}, {"eV_higher": 1.65, "net_spin_moment_mu_B": 0, "new_bonds_angstrom": {"Si123–O217": 1.72}}]}}, {"charge": "0", "formation_energy_eV": {"HSE06": 3.7, "HISS": 4.02, "r²SCAN": 3.81}, "in_HSE06": {"net_spin_moment_mu_B": 1, "atoms": [{"atom": "Si159", "bonds_angstrom": {"O217": 1.637, "O254": 1.651, "N34": 1.759, "Si123": 2.433}, "bond_angles_degrees": [94.3, 101.9, 103.0, 106.0, 123.4, 130.5], "iao_charge": 1.25, "iao_charge_in_the_clean_stack": 1.6}, {"atom": "Si119", "bonds_angstrom": {"N46": 1.718, "N57": 1.726, "N55": 1.74}, "bond_angles_degrees": [100.3, 113.4, 114.0], "iao_charge": 1.07, "iao_charge_in_the_clean_stack": 1.46}, {"atom": "Si123", "bonds_angstrom": {"N8": 1.716, "N92": 1.734, "N44": 1.809, "Si159": 2.433}, "bond_angles_degrees": [89.4, 91.7, 103.7, 104.3, 123.7, 145.4], "iao_charge": 1.08, "iao_charge_in_the_clean_stack": 1.46}], "distances_across_the_defect_angstrom": {"Si159–Si123": 2.43, "Si119–Si123": 3.29, "Si159–Si119": 3.58}, "new_bonds_angstrom": {"Si123–Si159": 2.43}, "largest_move_of_a_host_atom_angstrom": {"within 5 Å": 0.47, "beyond": 0.22}, "hirshfeld_spins": {"Si119": 0.52}, "hyperfine_couplings_MHz": [{"atom": "Si119", "isotope": "Si-29", "isotropic": -668.7, "principal_values": [-793.5, -606.4, -606.1]}, {"atom": "Si159", "isotope": "Si-29", "isotropic": -39.0, "principal_values": [-45.3, -36.1, -35.6]}, {"atom": "Si123", "isotope": "Si-29", "isotropic": -22.8, "principal_values": [-27.4, -21.7, -19.3]}, {"atom": "N46", "isotope": "N-14", "isotropic": 20.9, "principal_values": [17.9, 18.5, 26.3]}], "localised_orbitals": [{"eV": 0.72, "spin": "up", "filling": 1.0, "share_on_the_near_atoms": 0.8, "largest_shares": {"Si119": 0.44, "N57": 0.11}}, {"eV": 3.3, "spin": "down", "filling": 0.0, "share_on_the_near_atoms": 0.81, "largest_shares": {"Si119": 0.46, "N57": 0.07}}, {"eV": 4.95, "spin": "up", "filling": 0.0, "share_on_the_near_atoms": 0.36, "largest_shares": {"Si123": 0.12, "Si159": 0.07, "N44": 0.03, "N35": 0.03}}, {"eV": 5.5, "spin": "up", "filling": 0.0, "share_on_the_near_atoms": 0.38, "largest_shares": {"Si159": 0.11, "Si123": 0.06, "Si119": 0.04, "Si98": 0.03}}], "included_correction_for_periodic_images_eV": 0.0, "near_atoms_angstrom": {"Si123": [0.37, 1.8, -0.11], "Si159": [1.63, -0.12, -0.91], "Si119": [-0.61, -0.67, 1.83], "O254": [1.18, -1.69, -1.1], "N8": [1.2, 1.79, 1.4], "N55": [1.06, -0.67, 2.31], "N44": [-1.13, 2.35, 0.75], "Si118": [2.23, 0.45, 1.7], "Si179": [-0.09, -2.19, -2.01], "Si191": [-0.35, 1.96, 2.24], "N34": [3.0, -0.14, 0.2], "O217": [1.72, 0.43, -2.45], "H75": [1.18, -2.61, 1.02], "N35": [-1.09, 1.38, -2.5], "N57": [-1.23, 0.58, 2.85], "N52": [-1.24, -2.8, -0.92], "Si165": [0.25, 0.52, -3.19], "N46": [-1.39, -2.19, 2.03], "N92": [0.62, 3.0, -1.33]}}, "change of HSE06's formation energy in a cell of twice the area, eV": 0.02, "higher_forms_without_the_electronic_search": {"r²SCAN": [{"eV_higher": 0.22, "net_spin_moment_mu_B": 1}, {"eV_higher": 0.3, "net_spin_moment_mu_B": 1, "new_bonds_angstrom": {"N72–Si123": 1.95}}, {"eV_higher": 0.38, "net_spin_moment_mu_B": 1, "new_bonds_angstrom": {"N72–Si123": 1.95}}, {"eV_higher": 0.6, "net_spin_moment_mu_B": 1, "new_bonds_angstrom": {"Si123–O217": 1.79}}]}}, {"charge": "−1", "formation_energy_eV": {"HSE06": 6.32, "HISS": 7.29, "r²SCAN": 5.87}, "in_HSE06": {"net_spin_moment_mu_B": 0, "atoms": [{"atom": "Si159", "bonds_angstrom": {"O217": 1.651, "O254": 1.659, "N34": 1.766, "Si123": 2.386}, "bond_angles_degrees": [96.8, 101.2, 102.9, 105.2, 124.1, 129.1], "iao_charge": 1.23, "iao_charge_in_the_clean_stack": 1.6}, {"atom": "Si119", "bonds_angstrom": {"N46": 1.785, "N55": 1.822, "N57": 1.828}, "bond_angles_degrees": [92.6, 105.1, 105.1], "iao_charge": 0.62, "iao_charge_in_the_clean_stack": 1.46}, {"atom": "Si123", "bonds_angstrom": {"N8": 1.72, "N92": 1.76, "N44": 1.837, "Si159": 2.386}, "bond_angles_degrees": [88.8, 93.1, 100.9, 102.9, 119.8, 151.3], "iao_charge": 1.05, "iao_charge_in_the_clean_stack": 1.46}], "distances_across_the_defect_angstrom": {"Si159–Si123": 2.39, "Si119–Si123": 3.05, "Si159–Si119": 3.44}, "new_bonds_angstrom": {"Si123–Si159": 2.39}, "largest_move_of_a_host_atom_angstrom": {"within 5 Å": 0.49, "beyond": 0.23}, "localised_orbitals": [{"eV": 2.13, "spin": "both", "filling": 1.0, "share_on_the_near_atoms": 0.82, "largest_shares": {"Si119": 0.47, "N57": 0.08}}, {"eV": 5.55, "spin": "both", "filling": 0.0, "share_on_the_near_atoms": 0.38, "largest_shares": {"Si123": 0.13, "Si159": 0.07, "Si126": 0.04, "N34": 0.03}}], "included_correction_for_periodic_images_eV": 0.12, "near_atoms_angstrom": {"Si123": [0.35, 1.7, -0.09], "Si119": [-0.63, -0.63, 1.61], "Si159": [1.65, -0.12, -0.92], "O254": [1.21, -1.7, -1.13], "N8": [1.2, 1.76, 1.4], "N55": [1.06, -0.71, 2.3], "N44": [-1.13, 2.36, 0.77], "Si118": [2.22, 0.4, 1.7], "Si179": [-0.07, -2.19, -2.0], "Si191": [-0.34, 1.92, 2.25], "H75": [1.11, -2.61, 1.05], "N34": [3.02, -0.16, 0.19], "N35": [-1.09, 1.37, -2.49], "O217": [1.74, 0.4, -2.48], "N57": [-1.19, 0.55, 2.88], "N52": [-1.23, -2.82, -0.94], "Si165": [0.26, 0.5, -3.18], "N92": [0.62, 2.96, -1.3], "N46": [-1.38, -2.19, 2.05]}}, "change of HSE06's formation energy in a cell of twice the area, eV": 0.02, "higher_forms_without_the_electronic_search": {"HSE06": [{"eV_higher": 0.08, "net_spin_moment_mu_B": 0, "new_bonds_angstrom": {"Si123–O217": 1.75}}], "r²SCAN": [{"eV_higher": 0.05, "net_spin_moment_mu_B": 0, "new_bonds_angstrom": {"Si123–O217": 1.75}}, {"eV_higher": 0.44, "net_spin_moment_mu_B": 0, "new_bonds_angstrom": {"N92–Si165": 2.01, "Si119–Si123": 2.58, "Si123–Si159": 2.42}}, {"eV_higher": 0.51, "net_spin_moment_mu_B": 0, "new_bonds_angstrom": {"N72–Si123": 1.96}}, {"eV_higher": 0.81, "net_spin_moment_mu_B": 0, "new_bonds_angstrom": {"Si119–Si126": 2.29, "Si123–Si159": 2.45}, "broken_bonds_angstrom": {"N55–Si126": 2.97}}, {"eV_higher": 1.31, "net_spin_moment_mu_B": 0, "new_bonds_angstrom": {"N72–Si123": 1.94, "Si118–Si159": 2.24}}, {"eV_higher": 1.38, "net_spin_moment_mu_B": 0, "new_bonds_angstrom": {"Si123–O217": 1.66}, "broken_bonds_angstrom": {"Si159–O217": 2.9}}]}}, {"charge": "−2", "formation_energy_eV": {"HSE06": 10.85, "HISS": 12.38, "r²SCAN": 9.63}, "in_HSE06": {"net_spin_moment_mu_B": 1, "atoms": [{"atom": "Si159", "bonds_angstrom": {"O254": 1.732, "N34": 1.856}, "bond_angles_degrees": [100.8], "iao_charge": 0.41, "iao_charge_in_the_clean_stack": 1.6}, {"atom": "Si119", "bonds_angstrom": {"N46": 1.783, "N55": 1.817, "N57": 1.842}, "bond_angles_degrees": [90.7, 104.6, 105.1], "iao_charge": 0.6, "iao_charge_in_the_clean_stack": 1.46}, {"atom": "Si123", "bonds_angstrom": {"O217": 1.651, "N8": 1.702, "N92": 1.727, "N44": 1.801}, "bond_angles_degrees": [90.8, 96.4, 103.5, 103.8, 132.2, 136.5], "iao_charge": 1.54, "iao_charge_in_the_clean_stack": 1.46}, {"atom": "O217", "bonds_angstrom": {"Si165": 1.622, "Si123": 1.651}, "bond_angles_degrees": [125.1], "iao_charge": -0.91, "iao_charge_in_the_clean_stack": -0.91}], "distances_across_the_defect_angstrom": {"Si119–Si123": 3.44, "Si159–Si123": 4.04, "Si159–Si119": 4.59}, "new_bonds_angstrom": {"Si123–O217": 1.65}, "broken_bonds_angstrom": {"Si159–O217": 2.71}, "largest_move_of_a_host_atom_angstrom": {"within 5 Å": 1.51, "beyond": 0.59}, "hirshfeld_spins": {"Si159": 0.46, "Si98": 0.16}, "hyperfine_couplings_MHz": [{"atom": "Si159", "isotope": "Si-29", "isotropic": -15.2, "principal_values": [-161.8, 51.3, 65.0]}, {"atom": "H99", "isotope": "H-1", "isotropic": 60.2, "principal_values": [55.1, 58.2, 67.3]}, {"atom": "O217", "isotope": "O-17", "isotropic": -57.1, "principal_values": [-62.8, -54.4, -54.2]}, {"atom": "N34", "isotope": "N-14", "isotropic": 16.1, "principal_values": [13.7, 14.4, 20.4]}], "localised_orbitals": [{"eV": 1.78, "spin": "down", "filling": 1.0, "share_on_the_near_atoms": 0.85, "largest_shares": {"Si159": 0.57, "N34": 0.12, "O254": 0.09}}, {"eV": 2.67, "spin": "up", "filling": 1.0, "share_on_the_near_atoms": 0.79, "largest_shares": {"Si119": 0.53, "N57": 0.09}}, {"eV": 2.67, "spin": "down", "filling": 1.0, "share_on_the_near_atoms": 0.79, "largest_shares": {"Si119": 0.53, "N57": 0.09}}, {"eV": 3.77, "spin": "up", "filling": 1.0, "share_on_the_near_atoms": 0.67, "largest_shares": {"Si159": 0.45, "Si98": 0.11, "H99": 0.08}}, {"eV": 5.72, "spin": "down", "filling": 0.0, "share_on_the_near_atoms": 0.38, "largest_shares": {"Si159": 0.24, "Si98": 0.07, "H99": 0.06}}], "included_correction_for_periodic_images_eV": 0.51, "near_atoms_angstrom": {"O217": [0.69, 0.85, -1.28], "Si119": [-0.64, -0.65, 1.56], "Si123": [0.34, 2.09, -0.26], "N8": [1.19, 1.71, 1.16], "N55": [1.03, -0.65, 2.27], "Si118": [2.23, 0.34, 1.54], "O254": [1.48, -2.01, -1.24], "N44": [-1.14, 2.49, 0.69], "Si165": [0.11, 0.67, -2.78], "Si191": [-0.31, 1.91, 2.12], "Si179": [0.08, -2.18, -1.97], "H75": [1.24, -2.57, 1.02], "N57": [-1.19, 0.6, 2.8], "N52": [-1.13, -2.76, -0.92], "N34": [3.14, -0.36, 0.24], "Si159": [2.77, -0.88, -1.5], "N46": [-1.36, -2.19, 2.11], "N35": [-1.36, 1.57, -2.69], "N92": [0.39, 3.34, -1.46]}}, "change of HSE06's formation energy in a cell of twice the area, eV": -0.05, "higher_forms_without_the_electronic_search": {"HSE06": [{"eV_higher": 0.11, "net_spin_moment_mu_B": 1, "new_bonds_angstrom": {"N92–Si165": 1.85, "Si119–Si123": 2.38, "Si123–Si159": 2.32}, "broken_bonds_angstrom": {"N44–Si123": 2.83, "N92–Si123": 2.35}}], "r²SCAN": [{"eV_higher": 0.18, "net_spin_moment_mu_B": 1, "new_bonds_angstrom": {"N92–Si165": 1.86, "Si119–Si123": 2.37, "Si123–Si159": 2.31}, "broken_bonds_angstrom": {"N44–Si123": 2.86, "N92–Si123": 2.4}}, {"eV_higher": 0.24, "net_spin_moment_mu_B": 1, "new_bonds_angstrom": {"Si123–Si159": 2.29}, "broken_bonds_angstrom": {"N44–Si123": 2.7}}]}}, {"charge": "−3", "formation_energy_eV": {"HSE06": 14.89, "HISS": 17.16, "r²SCAN": 13.14}, "in_HSE06": {"net_spin_moment_mu_B": 0, "atoms": [{"atom": "Si159", "bonds_angstrom": {"O217": 1.62, "O254": 1.665, "N34": 1.75, "Si123": 2.286}, "bond_angles_degrees": [97.1, 108.4, 109.4, 112.4, 112.9, 115.8], "iao_charge": 1.29, "iao_charge_in_the_clean_stack": 1.6}, {"atom": "Si119", "bonds_angstrom": {"N46": 1.745, "N55": 1.748, "N57": 1.748, "Si123": 2.291}, "bond_angles_degrees": [97.9, 101.7, 101.9, 107.3, 111.3, 132.5], "iao_charge": 1.04, "iao_charge_in_the_clean_stack": 1.46}, {"atom": "Si123", "bonds_angstrom": {"N8": 1.891, "Si159": 2.286, "Si119": 2.291}, "bond_angles_degrees": [80.1, 91.2, 104.3], "iao_charge": -0.13, "iao_charge_in_the_clean_stack": 1.46}, {"atom": "N44", "bonds_angstrom": {"Si148": 1.646, "Si191": 1.648}, "bond_angles_degrees": [141.9], "iao_charge": -1.19, "iao_charge_in_the_clean_stack": -1.11}, {"atom": "N92", "bonds_angstrom": {"H93": 1.002, "Si144": 1.679, "Si165": 1.824}, "bond_angles_degrees": [96.1, 127.1, 135.0], "iao_charge": -1.07, "iao_charge_in_the_clean_stack": -1.03}], "distances_across_the_defect_angstrom": {"Si159–Si123": 2.29, "Si119–Si123": 2.29, "Si159–Si119": 3.61}, "new_bonds_angstrom": {"N92–Si165": 1.82, "Si119–Si123": 2.29, "Si123–Si159": 2.29}, "broken_bonds_angstrom": {"N44–Si123": 3.09, "N92–Si123": 3.0}, "largest_move_of_a_host_atom_angstrom": {"within 5 Å": 1.28, "beyond": 0.42}, "localised_orbitals": [{"eV": 1.72, "spin": "both", "filling": 1.0, "share_on_the_near_atoms": 0.41, "largest_shares": {"N44": 0.36, "Si123": 0.1, "N28": 0.07, "Si159": 0.06}}, {"eV": 2.01, "spin": "both", "filling": 1.0, "share_on_the_near_atoms": 0.6, "largest_shares": {"N44": 0.24, "Si123": 0.13, "Si119": 0.1, "N8": 0.08}}, {"eV": 3.41, "spin": "both", "filling": 1.0, "share_on_the_near_atoms": 0.74, "largest_shares": {"Si123": 0.41, "Si159": 0.07}}], "included_correction_for_periodic_images_eV": 1.14, "near_atoms_angstrom": {"Si123": [-0.02, 0.53, -0.11], "Si119": [-0.54, -0.62, 1.8], "Si159": [1.86, -0.52, -0.91], "N8": [1.01, 1.5, 1.14], "Si118": [2.17, 0.32, 1.65], "N55": [1.08, -0.77, 2.44], "Si165": [0.44, 0.9, -2.76], "Si191": [-0.37, 2.05, 2.08], "O254": [1.58, -2.1, -1.35], "Si179": [0.08, -2.15, -2.03], "O217": [2.04, 0.39, -2.24], "H75": [1.0, -2.69, 1.12], "N52": [-1.09, -2.75, -0.9], "N57": [-1.2, 0.64, 2.8], "N34": [3.12, -0.37, 0.3], "N46": [-1.35, -2.14, 2.07], "N92": [0.65, 2.61, -2.17], "N44": [-1.41, 2.96, 1.18], "N35": [-1.34, 1.48, -2.89], "H93": [1.44, 2.99, -1.68], "Si148": [-2.59, 2.83, 0.04], "Si144": [-0.96, 3.07, -2.36]}}, "change of HSE06's formation energy in a cell of twice the area, eV": 0.08, "higher_forms_without_the_electronic_search": {"HSE06": [{"eV_higher": 0.08, "net_spin_moment_mu_B": 0, "new_bonds_angstrom": {"Si123–Si165": 2.39}}], "r²SCAN": [{"eV_higher": 0.03, "net_spin_moment_mu_B": 0, "new_bonds_angstrom": {"Si123–Si165": 2.4}}, {"eV_higher": 0.54, "net_spin_moment_mu_B": 0, "new_bonds_angstrom": {"Si123–O217": 1.89}, "broken_bonds_angstrom": {"N8–Si191": 3.13, "N44–Si123": 3.1}}, {"eV_higher": 0.83, "net_spin_moment_mu_B": 0, "new_bonds_angstrom": {"Si98–Si159": 2.31, "Si123–O217": 1.65}, "broken_bonds_angstrom": {"Si159–O217": 2.82}}]}}], "to_add_to_HSE06's_formation_energies_eV": {"with N from amorphous Si₃N₄ that is in equilibrium with the element Si": -1.57}, "charges_tried_and_not_held": {"r²SCAN": {"+4": "a hole lay in the stack's own filled states, wholly or in part"}}, "agreement_of_the_functionals": {"formation_energies_of_one_sign": "5 of 7"}, "run_times": ["r²SCAN relaxation in our DFT code (264 atoms): 46 s on 16 vCPUs (AMD EPYC).", "search of the defect's forms with the learned potential PET-MAD, 2 runs (263 atoms): 366 to 619 s each on 16 vCPUs (AMD EPYC, Intel Xeon).", "r²SCAN single point with a search for lower states in our DFT code (264 atoms): 84 s on 16 vCPUs (AMD EPYC).", "r²SCAN rough single points on the proposed forms in our DFT code, 6 runs (263 atoms): 48 to 142 s each on 16 vCPUs (AMD EPYC 9755, Intel Xeon 6975P-C).", "r²SCAN relaxation in our DFT code, 61 runs (263 to 264 atoms): 11 to 33 s each on one H100.", "relaxations with a learned potential, and not DFT, 14 runs (263 atoms): 8 to 26 s each on one shared H100.", "r²SCAN single point with a search for lower states in our DFT code, 8 runs (263 atoms): 10 to 14 s each on one H100.", "HSE06 relaxation in our DFT code, 2 runs (264 to 528 atoms): 16 to 35 s each on one H200.", "HSE06 single point with a search for lower states in our DFT code, 15 runs (263 to 264 atoms): 28 to 80 s each on one H100.", "HSE06 relaxation in our DFT code, 18 runs (263 to 527 atoms): 14 to 75 s each on one H100.", "HISS single point with a search for lower states in our DFT code, 7 runs (263 atoms): 42 to 46 s each on one H100.", "HISS single point with a search for lower states in our DFT code (264 atoms): 40 s on one H200.", "TASK single point with a search for lower states in our DFT code, 7 runs (263 atoms): 10 to 13 s each on one H100.", "TASK single point with a search for lower states in our DFT code (264 atoms): 91 s on 16 vCPUs (AMD EPYC)."]}